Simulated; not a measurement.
{"formula": "TiRhPdZn", "space_group": "I-4m2", "property": "relaxed structure and formation energy", "method": {"name": "r²SCAN", "program": "dft", "known_error": "On alloys and other crystals with few anions or none in our tests, it missed measured formation enthalpies by 0.05 eV per atom and volumes by 1.5% on average. Its competing phases and elements may have used any of our builds. Put on one zero, their energies agreed within 0.13 meV per atom in nine of ten, but about one magnetic run in fifty ended in another state."}, "notes": ["A learned potential took the relaxation's first steps, and DFT finished it. No distortion of lower symmetry was looked for, except any that an order of spins or orbitals brings, so the crystal may be unstable against one.", "The hull is built from a list of measured and predicted phases of these elements, in the same method. Most of those were relaxed by a learned potential and then loosely by DFT, which in a few left the potential's cell as it was.", "In our tests the cohesive energies of 22 transition metals missed by 0.4 eV per atom on average, and a compound carries its elements' errors in proportion.", "The states at the Fermi level are averaged over about 0.1 eV.", "Our list of phases has no other structure of this formula, so none was compared."], "structure": {"cell": {"a": 4.054, "c": 6.91}, "sites": [["Ti", "2a", 0, 0, 0], ["Rh", "2c", 0, 0.5, 0.25], ["Pd", "2d", 0, 0.5, 0.75], ["Zn", "2b", 0, 0, 0.5]], "relaxed_in": "r²SCAN", "before_relaxation": {"source": "a calculated one from the Alexandria database", "space_group": "I-4m2", "cell": {"a": 4.089, "c": 6.973}, "sites": [["Ti", "2a", 0, 0, 0], ["Rh", "2c", 0, 0.5, 0.25], ["Pd", "2d", 0, 0.5, 0.75], ["Zn", "2b", 0, 0, 0.5]]}}, "values": {"formation_energy_eV_per_atom": -0.726, "energy_above_hull_meV_per_atom": 19, "cohesive_energy_eV_per_atom": 4.65, "band_gap_eV": 0.0, "states_at_fermi_level_per_eV_per_atom": 0.34, "unenhanced_sommerfeld_coefficient_mJ_per_K2_per_mol_of_atoms": 0.81, "density_g_per_cm3": 9.43, "volume_Å3_per_atom": 14.2, "magnetic_order": "none", "dimensions_of_bonding": 3, "is_polar": false, "nearest_neighbours_Å": {"Rh–Zn": 2.66, "Ti–Pd": 2.66, "Ti–Rh": 2.66}, "neighbours": {"Ti": "4 Rh at 2.66 Å, 4 Pd at 2.66 Å and 4 Zn at 2.87 Å [cuboctahedron]", "Rh": "4 Ti at 2.66 Å, 4 Zn at 2.66 Å and 4 Pd at 2.87 Å [cuboctahedron]", "Pd": "4 Ti at 2.66 Å, 4 Zn at 2.66 Å and 4 Rh at 2.87 Å [cuboctahedron]", "Zn": "4 Rh at 2.66 Å, 4 Pd at 2.66 Å and 4 Ti at 2.87 Å [cuboctahedron]"}, "lowest_mixture_of_other_formulas": [{"formula": "TiPd2Zn", "space_group": "I4/mmm", "share_of_atoms": 0.5, "formation_energy_eV_per_atom": -0.634, "structure_is_from": "Alexandria"}, {"formula": "TiRh2Zn", "space_group": "Fm-3m", "share_of_atoms": 0.5, "formation_energy_eV_per_atom": -0.856, "structure_is_from": "the Materials Project"}], "energy_above_that_mixture_meV_per_atom": 19}, "notes_on_the_results": {"notes": ["The formation energy is relative to ω-Ti (lower in r²SCAN than its usual form), fcc Rh, fcc Pd (ferromagnetic in r²SCAN, unlike the real metal; the moments lower that metal by about 10 meV per Pd atom) and hcp Zn.", "No lower state came from starting with parallel or opposed spins."]}, "run_times": {"relaxation_and_ground_state": ["The learned potential PET-MAD, first guess at the structure, which DFT may not use (4 atoms): 11 s on 4 vCPUs (Intel Xeon).", "r²SCAN single point, 8 runs: from 5 s (4 atoms, 144 k-points, spin-polarised) to 29 s (8 atoms, 288 k-points, spin-polarised, light settings) on 4 vCPUs (AMD EPYC), summing to 98 s.", "r²SCAN relaxation (4 atoms, 9×9×9 k-mesh, 5 steps): 11 s on 4 vCPUs (AMD EPYC).", "r²SCAN relaxation (4 atoms, 3,888 k-points, 5 steps): 14 s on 16 vCPUs (AMD EPYC).", "r²SCAN single point with band energies (4 atoms, 800 k-points, bands at 336 k-points): 16 s on 4 vCPUs (AMD EPYC).", "Together these used 13 vCPU-minutes."]}}